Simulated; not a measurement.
{"formula": "Sr2Ga3Al", "space_group": "Fmmm", "property": "orbital make-up of the electronic states", "method": {"name": "r²SCAN, with Löwdin's projections of the states", "program": "our DFT code", "known_error": "In our tests on 61 crystals, our DFT code and VASP agreed within 0.05 eV on a centre and 1 point on a share nine times in ten, but another choice of orbitals often changes a share by 10 to 60% of itself, and typically moves a centre by 0.1 eV, or by 0.3 for an early metal's d and 0.7 for a metal's p."}, "notes": ["Our DFT code projects the states on free atoms' orbitals, made orthogonal by Löwdin's method, and our own script averages over energy, so counts and shares are approximate.", "A shell's centre is the mean energy of the middle 80% of its filled states, over all its element's atoms, and its marks are the means around their 10% and 90% points. Its count includes its share of the bonds, so a formally empty shell has one too.", "Energies are from the Fermi level, and states are counted down to −17 eV. A shell may have gaps between its marks, so its centre is a mean and needn't be a level. Weight in a distant band can pull a mark far out, and the centre too.", "Densities of states are of both spins, and are converged to about 5%, except beside narrow peaks and in dips. Those at the Fermi level are averaged over about 0.1 eV, so beside a steep edge they take in its tail.", "The rest of the states lies in shells that aren't named, such as most elements' outer s, or in no orbital, as between the atoms. Most metals' empty p shells aren't projected on, so their neighbours' counts and shares take in part of that weight.", "The empty d shell of Sr is projected on for the shares, and not for the counts.", "The d shell of Sr is wide enough to take in part of the neighbours' states, so its weight at the Fermi level can be too high."], "values": {"filled_shells": {"Ga 4s": {"electrons_per_atom": 1.1, "centre_eV": -6.45, "lower_mark_eV": -8.4, "upper_mark_eV": -3.0}, "Ga 4p": {"electrons_per_atom": 2.6, "centre_eV": -2.01, "lower_mark_eV": -6.0, "upper_mark_eV": -0.4}, "Al 3p": {"electrons_per_atom": 2.5, "centre_eV": -2.04, "lower_mark_eV": -6.4, "upper_mark_eV": -0.3}}, "states_at_the_fermi_level_per_eV_per_atom": 0.42, "mean_states_per_eV_per_atom_in_ranges_from_the_fermi_level": {"−1.5 to 0 eV": 0.63, "−0.3 to 0 eV": 0.48, "0 to 0.3 eV": 0.37, "0 to 1.5 eV": 0.34}, "shares_at_the_fermi_level_percent": {"Ga 4p": 48, "Sr 4d": 32, "Al 3p": 15, "Ga 4s": 1, "the rest": 3}, "states_at_the_fermi_level_per_eV_per_atom_of_its_element": {"Sr 4d": 0.41, "Ga 4s": 0.007, "Ga 4p": 0.4, "Al 3p": 0.39}}, "structure": {"cell": {"a": 8.7, "b": 9.624, "c": 15.055}, "sites": [["Sr", "8f", 0.25, 0.25, 0.25], ["Sr", "8h", 0, 0.2467, 0], ["Ga", "8i", 0, 0, 0.1657], ["Ga", "16n", 0.2486, 0, 0.0827], ["Al", "8i", 0, 0, 0.3336]], "relaxed_in": "r²SCAN", "starting_structure": "a calculated one from the Alexandria database"}, "ground_state": {"method": "r²SCAN", "program": "our DFT code", "energy_above_hull_meV_per_atom": 3, "magnetic_order": "none"}, "notes_on_the_results": {"notes": ["Within 1.5 eV of the Fermi level the density of states, per eV and atom and averaged over about 0.1 eV, is highest (0.78) at −0.90 eV. It stays above half of that from −2.23 to +0.08 eV, which reaches beyond those 1.5 eV. Within 1.5 eV of the Fermi level it is lowest (0.27) at +0.60 eV."]}, "run_times": {"this_property": ["Our DFT code, r²SCAN single point with density of states, 2 runs (12 atoms, 6×6×6 k-mesh, 11×11×11 k-mesh for the density of states): 38 to 40 s each on 16 vCPUs (AMD EPYC).", "Of these, the runs added for the analysis of the shells (methods run: r²SCAN) used 10 vCPU-minutes.", "Of these, the runs added for the analysis of the Fermi level (methods run: r²SCAN) used 11 vCPU-minutes.", "A calculation may also rest on runs that weren't added for it."]}}